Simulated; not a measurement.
{"formula": "Ca3Ir4Ge4", "space_group": "I-43m", "property": "surface energy and work function", "of": {"face": "(1 1 0)", "termination": "half a plane of Ca, with Ge at 0.68 Å beneath it as cut"}, "method": {"name": "r²SCAN on a slab", "program": "dft", "known_error": "In our r²SCAN tests, work functions were 0.2 eV too low on average and up to 0.7 (37 faces of 16 crystals), and five elements' mean surface energies within 21% of measurement; compounds' are untested."}, "notes": ["The surface stress is rough: in our test on one face of a metal, it went from 0.8 to 1.9 N/m with the mesh and the thickness.", "The cut leaves half of one plane on each side, and a face that ends in a whole plane can have very different values.", "The cut breaks 9.8 Ca–Ca (3.79 Å), 9.8 Ca–Ge (3.11 Å), 9.8 Ca–Ir (3.12 Å) and 4.9 Ir–Ge (2.35 Å) bonds per nm², besides 14.8 Ca–Ge (3.64 Å) contacts, for the two new faces together.", "The slab is bare and stoichiometric. A learned potential (PET-OMat) chose its cut and starting positions, from which r²SCAN relaxed it. A reconstruction may have been missed, and no other thickness was tried.", "The values leave out spin–orbit coupling."], "values": {"surface_energy_J_per_m2": 1.41, "work_function_eV": 3.14, "tensile_surface_stress_averaged_over_directions_N_per_m": 1.0, "outer_atoms_move_out_from_slab_middle_A": {"Ca": -0.34}}, "structure": {"cell": {"a": 7.582}, "sites": [["Ca", "6b", 0, 0.5, 0.5], ["Ir", "8c", 0.1345, 0.1345, 0.1345], ["Ge", "8c", 0.3131, 0.3131, 0.3131]], "relaxed_in": "r²SCAN", "starting_structure": "a calculated one from the Materials Project", "slab": {"atoms": 44, "thickness_A": 10.7, "surface_cell": {"a": 7.58, "b": 10.72, "gamma": 90.0}}}, "ground_state": {"method": "r²SCAN", "program": "dft", "energy_above_hull_meV_per_atom": 0, "magnetic_order": "none"}, "notes_on_the_results": {"notes": ["Another cut of this face gives 1.32 J/m², as the mean of its two sides."]}, "run_times": {"this_property": ["The learned potential PET-OMat, first guess at the structure, which DFT may not use (11 atoms): 10 s on 4 vCPUs (AMD EPYC).", "The learned potential PET-OMat, screening and relaxations of candidate slabs, 4 runs (at most 112 atoms): from 79 s (1 face) to 4.6 min (7 faces) on 16 vCPUs, summing to 11 min.", "r²SCAN relaxation in a fixed cell (22 atoms, 36 k-points, cell with vacuum, 5 steps): 2.3 min on 4 vCPUs (Intel Xeon Platinum 8488C).", "r²SCAN relaxation in a fixed cell (33 atoms, 25 k-points, cell with vacuum, 5 steps): 5 s on one H100 GPU.", "r²SCAN relaxation in a fixed cell (66 atoms, 15 k-points, cell with vacuum, 6 steps): 2.3 min on 16 vCPUs (AMD EPYC 9R45).", "r²SCAN single point, 3 runs: from 2.2 min (11 atoms, 1,152 k-points) to 3.8 min (22 atoms, 81 k-points, cell with vacuum) on 4 vCPUs (Intel Xeon), summing to 8.4 min.", "r²SCAN single point, 3 runs: from 45 s (33 atoms, 64 k-points, cell with vacuum) to 3.4 min (66 atoms, 32 k-points, cell with vacuum) on 16 vCPUs (AMD EPYC), summing to 5.9 min.", "r²SCAN single point (11 atoms, 1,134 k-points): 5 s on one H100 GPU.", "r²SCAN relaxation in a fixed cell, 3 runs (44 atoms, cell with vacuum, 6 steps): from 2.5 min (20 k-points) to 2.9 min (24 k-points) on 16 vCPUs (Intel Xeon), summing to 8.2 min.", "r²SCAN single point, 4 runs: from 83 s (44 atoms, 48 k-points, cell with vacuum) to 3.1 min (44 atoms, 54 k-points, cell with vacuum) on 16 vCPUs, summing to 9.2 min.", "Together these used 10 vCPU-hours and 10 s of an H100.", "These runs were for 6 cuts of its faces together."]}}